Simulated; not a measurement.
{"formula": "NiPt6Sn", "space_group": "P4/mmm", "property": "Mössbauer parameters", "of": {"nucleus": "119Sn"}, "method": {"name": "r²SCAN", "program": "dft", "known_error": "In our tests its isomer shifts missed 27 measured ones by 0.12 mm/s on average, and its splittings were typically a quarter off, and too large for tin(II)."}, "notes": ["The parameters are for atoms at rest. Velocities are for the γ ray of 23.87 keV. The splitting has the sign of eQVzz, for the excited level's tabulated quadrupole moment Q of −132 mb (Stone, IAEA, INDC(NDS)-0833, 2021).", "The hyperfine field rests on the calculated magnetic order, leaves out its orbital and dipolar parts, and isn't given as a value. At Sb in Pd₂MnSb it was 15% too large (Phys. Rev. C 13, OSTI 7362589).", "The isomer shift is against CaSnO₃ or SnO₂, from the density at the nucleus by a straight line that is fitted to the measured shifts of 27 sites. How well it ranks similar crystals hasn't been tested.", "Spin–orbit coupling is left out, which can move the gradients at and beside Pt and Sn. In our tests it moved some heavy elements' by next to nothing, and Bi's in Bi₂Se₃ by over half.", "The gradients are those of the magnetic state, whose order, uneven filling of the orbitals or slight distortion can give a site a gradient or an asymmetry that the structure's symmetry forbids.", "The remaining notes are on the crystal's structure and ground state.", "r²SCAN can give a metal moments that are too large, or that the real one lacks, and can choose the wrong order."], "caution": "The crystal's structure or ground state is in some doubt; see the notes after the results.", "values": {"sites": {"Sn": {"isomer_shift_mm_per_s": 1.38, "quadrupole_splitting_mm_per_s": 0.17, "Vzz_1e21_V_per_m2": -2.05, "asymmetry": 0.16, "Vzz_axis": "at right angles to c", "contact_hyperfine_field_T": null}}}, "structure": {"cell": {"a": 3.957, "c": 7.872}, "sites": [["Ni", "1a", 0, 0, 0], ["Pt", "1c", 0.5, 0.5, 0], ["Pt", "1d", 0.5, 0.5, 0.5], ["Pt", "4i", 0, 0.5, 0.2382], ["Sn", "1b", 0, 0, 0.5]], "relaxed_in": "r²SCAN", "starting_structure": "a calculated one from the Alexandria database"}, "ground_state": {"method": "r²SCAN", "program": "dft", "energy_above_hull_meV_per_atom": 44, "magnetic_order": "antiferromagnetic"}, "notes_on_the_results": {"notes": ["At Sn, a coarser mesh of k-points changes the quadrupole splitting by 0.01 mm/s.", "At Sn the calculation gives a contact hyperfine field of zero.", "By Löwdin's projections, Sn's valence shell holds 1.44 s and 2.64 p electrons, of which the p orbital along the axis of Vzz holds 0.88 electrons, and the two across it 0.88 each on average. These counts move charge from anions to cations, so they compare only between sites with like neighbours, and to about 0.03 electron. In our tests an imbalance of under 0.2 electron followed the gradient poorly. In a few test crystals an s electron was worth about +3.6 mm/s of shift, and a p electron −0.4.", "The remaining notes are on the crystal's structure and ground state.", "In its magnetic order, a distortion strains the crystal by up to 0.9% and shifts atoms by up to 0.04 Å, which is averaged out in the structure that is given."]}, "run_times": {"this_property": ["r²SCAN single point with electric field gradients, with its SCF unconverged, 2 runs (16 atoms, 704 k-points, spin-polarised): 4.5 to 9.2 min each on 16 vCPUs (AMD EPYC).", "r²SCAN single point with electric field gradients (16 atoms, 704 k-points, spin-polarised): 5.7 min on 32 vCPUs (AMD EPYC).", "r²SCAN single point with electric field gradients (16 atoms, 400 k-points, spin-polarised): 7.5 min on 16 vCPUs (AMD EPYC).", "r²SCAN single point (16 atoms, 400 k-points, spin-polarised): 8.6 min on 16 vCPUs (AMD EPYC).", "Together these used 11 vCPU-hours."]}}